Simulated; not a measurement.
{"formula": "Nb6RhZn", "space_group": "I4/mmm", "property": "orbital make-up of the electronic states", "method": {"name": "r²SCAN, with Löwdin's projections of the states", "program": "our DFT code", "known_error": "In our tests on 61 crystals, our DFT code and VASP agreed within 0.05 eV on a centre and 1 point on a share nine times in ten, but another choice of orbitals often changes a share by 10 to 60% of itself, and typically moves a centre by 0.1 eV, or by 0.3 for an early metal's d and 0.7 for a metal's p."}, "notes": ["Our DFT code projects the states on free atoms' orbitals, made orthogonal by Löwdin's method, and our own script averages over energy, so counts and shares are approximate.", "A shell's centre is the mean energy of the middle 80% of its filled states, over all its element's atoms, and its marks are the means around their 10% and 90% points. Its count includes its share of the bonds, so a formally empty shell has one too.", "In our tests against measurement (in arXiv:1505.05245 and arXiv:2007.11150), r²SCAN put the d states of Zn and Cd 1.6 to 3.2 eV too high.", "Energies are from the Fermi level, and states are counted down to −12 eV, or −17 for Nb 4d and Zn 3d. A shell may have gaps between its marks, so its centre is a mean and needn't be a level. Weight in a distant band can pull a mark far out, and the centre too.", "Densities of states are of both spins, and are converged to about 5%, except beside narrow peaks and in dips. Those at the Fermi level are averaged over about 0.1 eV, so beside a steep edge they take in its tail.", "The rest of the states lies in shells that aren't named, such as most elements' outer s, or in no orbital, as between the atoms. Most metals' empty p shells aren't projected on, so their neighbours' counts and shares take in part of that weight."], "values": {"filled_shells": {"Nb 4d": {"electrons_per_atom": 4.3, "centre_eV": -2.02, "lower_mark_eV": -4.0, "upper_mark_eV": -0.5}, "Rh 4d": {"electrons_per_atom": 8.2, "centre_eV": -3.14, "lower_mark_eV": -4.1, "upper_mark_eV": -1.3}, "Zn 3d": {"electrons_per_atom": 9.9, "centre_eV": -7.38, "lower_mark_eV": -7.4, "upper_mark_eV": -7.3}}, "states_at_the_fermi_level_per_eV_per_atom": 0.72, "mean_states_per_eV_per_atom_in_ranges_from_the_fermi_level": {"−1.5 to 0 eV": 1.04, "−0.3 to 0 eV": 0.71, "0 to 0.3 eV": 0.91, "0 to 1.5 eV": 0.84}, "shares_at_the_fermi_level_percent": {"Nb 4d": 74, "Rh 4d": 10, "the rest": 16}, "states_at_the_fermi_level_per_eV_per_atom_of_its_element": {"Nb 4d": 0.71, "Rh 4d": 0.56, "Zn 3d": 0.015}}, "structure": {"cell": {"a": 4.688, "c": 12.403}, "sites": [["Nb", "4e", 0, 0, 0.2536], ["Nb", "8g", 0, 0.5, 0.1253], ["Rh", "2a", 0, 0, 0], ["Zn", "2b", 0, 0, 0.5]], "relaxed_in": "r²SCAN", "starting_structure": "a calculated one from the Alexandria database"}, "ground_state": {"method": "r²SCAN", "program": "our DFT code", "energy_above_hull_meV_per_atom": 97, "magnetic_order": "none"}, "notes_on_the_results": {"notes": ["Within 1.5 eV of the Fermi level the density of states, per eV and atom and averaged over about 0.1 eV, is highest (1.30) at −1.15 eV. Within 1.5 eV of the Fermi level it is lowest (0.56) at +1.25 eV."]}, "run_times": {"this_property": ["Our DFT code, r²SCAN single point with density of states (8 atoms, 8×8×8 k-mesh, 15×15×15 k-mesh for the density of states): 15 s on 16 vCPUs (Intel Xeon)."]}}